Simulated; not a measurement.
{"formula": "Zr8Co2Ru", "space_group": "C2/m", "property": "relaxed structure and formation energy", "method": {"name": "r²SCAN", "program": "dft", "known_error": "On alloys and other crystals with few anions or none in our tests, it missed measured formation enthalpies by 0.05 eV per atom and volumes by 1.5% on average. Its competing phases and elements may have used any of our builds. Put on one zero, their energies agreed within 0.13 meV per atom in nine of ten, but about one magnetic run in fifty ended in another state."}, "notes": ["A learned potential took the relaxation's first steps, and DFT finished it. No distortion of lower symmetry was looked for, except any that an order of spins or orbitals brings, so the crystal may be unstable against one.", "The hull is built from a list of measured and predicted phases of these elements, in the same method. Most of those were relaxed by a learned potential and then loosely by DFT, which in a few left the potential's cell as it was.", "In our tests the cohesive energies of 22 transition metals missed by 0.4 eV per atom on average, and a compound carries its elements' errors in proportion.", "The states at the Fermi level are averaged over about 0.1 eV.", "A label such as Zr1 counts that element's sites, in the structure's order.", "The formation energy is relative to ω-Zr (lower in r²SCAN than its usual form), ferromagnetic fcc Co (lower in r²SCAN than its usual form) and hcp Ru.", "Our list of phases has no other structure of this formula, so none was compared.", "r²SCAN puts the magnetic metals Cr, Fe and Co too low in energy beside many of their compounds, so one that has been made can seem unstable, most of all where that element is among its competing phases. In our tests, the formation energies of CoSb, Co₂P, Zr₂Co, HfCo₂, FeGe, FeSi and Cr₃Si lay about 0.1 to 0.2 eV per atom above measured ones, but those of Pt's alloys with Cr or Fe (CrPt₃, FePt, FePt₃ and Fe₃Pt) lay about as far below."], "structure": {"cell": {"a": 16.52, "b": 4.658, "c": 6.002, "beta": 109.86}, "sites": [["Zr", "4i", 0.0922, 0, 0.4763], ["Zr", "4i", 0.1766, 0, 0.0116], ["Zr", "4i", 0.3017, 0, 0.6554], ["Zr", "4i", 0.4682, 0, 0.2204], ["Co", "4i", 0.3296, 0, 0.2618], ["Ru", "2a", 0, 0, 0]], "relaxed_in": "r²SCAN", "before_relaxation": {"source": "a calculated one from the Alexandria database", "space_group": "C2/m", "cell": {"a": 16.551, "b": 4.674, "c": 6.026, "beta": 109.41}, "sites": [["Zr", "4i", 0.0922, 0, 0.4765], ["Zr", "4i", 0.1756, 0, 0.0104], ["Zr", "4i", 0.3003, 0, 0.6553], ["Zr", "4i", 0.47, 0, 0.223], ["Co", "4i", 0.3291, 0, 0.2611], ["Ru", "2a", 0, 0, 0]]}}, "values": {"formation_energy_eV_per_atom": -0.173, "energy_above_hull_meV_per_atom": 73, "cohesive_energy_eV_per_atom": 5.74, "band_gap_eV": 0.0, "states_at_fermi_level_per_eV_per_atom": 0.73, "unenhanced_sommerfeld_coefficient_mJ_per_K2_per_mol_of_atoms": 1.72, "density_g_per_cm3": 7.25, "volume_Å3_per_atom": 19.75, "magnetic_order": "none", "dimensions_of_bonding": 3, "is_polar": false, "nearest_neighbours_Å": {"Zr–Co": 2.39, "Zr–Ru": 2.74}, "neighbours": {"Zr1": "1 Ru at 2.74 Å, 2 Co at 2.86 Å and 10 Zr at 3.04 to 3.52 Å", "Zr2": "3 Co (1 at 2.46 and 2 at 2.83 Å), 1 Ru at 2.89 Å and 9 Zr at 3.01 to 3.52 Å", "Zr3": "1 Co at 2.56 Å and 11 Zr at 3.01 to 3.71 Å [3 more Co at 3.33 to 3.51 Å]", "Zr4": "1 Co at 2.39 Å, 2 Ru at 2.81 Å and 10 Zr at 3.14 to 3.62 Å", "Co": "7 Zr at 2.39 to 2.86 Å", "Ru": "8 Zr (2 at 2.74, 4 at 2.81 and 2 at 2.89 Å) [cube]"}, "lowest_mixture_of_other_formulas": [{"formula": "Zr", "share_of_atoms": 0.455}, {"formula": "ZrCo", "space_group": "Pm-3m", "share_of_atoms": 0.364, "formation_energy_eV_per_atom": -0.318, "structure_is_from": "the Materials Project"}, {"formula": "ZrRu", "space_group": "Pm-3m", "share_of_atoms": 0.182, "formation_energy_eV_per_atom": -0.72, "structure_is_from": "the Materials Project"}], "energy_above_that_mixture_meV_per_atom": 73}, "notes_on_the_results": {"notes": ["No lower state came from starting with parallel or opposed spins."]}, "run_times": {"relaxation_and_ground_state": ["The learned potential PET-OMat, first guess at the structure, which DFT may not use (11 atoms): 13 s on 4 vCPUs (Intel Xeon).", "r²SCAN single point, 5 runs (11 atoms): from 17 s (243 k-points, light settings) to 33 s (48 k-points, spin-polarised) on 4 vCPUs, summing to 2.0 min.", "r²SCAN single point, 10 runs: from 12 s (11 atoms, 243 k-points, spin-polarised, light settings) to 99 s (22 atoms, 120 k-points, spin-polarised, light settings) on 16 vCPUs, summing to 7.0 min.", "r²SCAN relaxation (11 atoms, 200 k-points, 7 steps): 11 s on 16 vCPUs (AMD EPYC).", "r²SCAN single point with band energies (11 atoms, 243 k-points, bands at 338 k-points): 20 s on 16 vCPUs (AMD EPYC).", "Together these used 2.2 vCPU-hours."]}}